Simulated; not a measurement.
{"formula": "SrGeOSe2", "space_group": "P2_12_12_1", "property": "Seebeck coefficient against doping and temperature", "of": {"carriers": "holes"}, "method": {"name": "Boltzmann equation at a constant relaxation time, on HSE06's bands with spin–orbit coupling, as our own script fitted them to its levels and r²SCAN's", "program": "The DFT code and BoltzTraP2 26.3.1", "known_error": "In our only tests with gaps over 1 eV in r²SCAN, on three oxides and TiCoSb, whose gaps reach 2.2 eV, it fell short of all 14 measured coefficients, typically by a third. Our checks add no k-points between the lines that a note describes, so a value can occasionally be off by several times what they show, above all where many bands cross near an edge, as in a supercell."}, "notes": ["Each mass is that of one parabolic band with as many holes and the same conductivity or Seebeck coefficient.", "The values without an axis are for grains of all orientations side by side.", "While one sign of carrier conducts, the coefficient depends on how the relaxation time changes with energy, and not on its length. The second set of values has scattering in proportion to the density of states, which in doped crystals missed measurements by more, nearly always falling short, and sometimes had the wrong sign.", "The highest power factor is sought among the dopings of 10¹⁷ to 10²¹ per cm³ that give the coefficient the carriers' own sign, and leave the Fermi level within 0.5 eV of the gap.", "Doping only moves the Fermi level in the static crystal's bands, which is crude at 10²¹ per cm³. Phonon drag and polarons are left out, and whether the crystal can be so doped or so heated isn't calculated.", "The remaining notes are on the crystal's structure and ground state.", "The gap in r²SCAN is typically 20 to 30% too narrow, by our tests."], "structure": {"cell": {"a": 4.695, "b": 8.38, "c": 12.666}, "sites": [["Sr", "4a", 0.0816, 0.0668, 0.146], ["Ge", "4a", 0.2325, 0.3393, 0.5671], ["O", "4a", 0.0209, 0.82, 0.0384], ["Se", "4a", 0.0777, 0.2502, 0.7297], ["Se", "4a", 0.079, 0.4132, 0.0324]], "relaxed_in": "r²SCAN", "starting_structure": "a calculated one from the Open Quantum Materials Database"}, "values": {"net_doping_per_cm3": [1e+18, 1e+19, 1e+20, 1e+21], "seebeck_coefficient_microvolt_per_K": {"300 K": [502, 307, 137, 47], "600 K": [631, 433, 245, 107], "900 K": [714, 516, 322, 156]}, "seebeck_coefficient_with_scattering_by_density_of_states_microvolt_per_K": {"300 K": [430, 235, 63, -49], "600 K": [542, 345, 153, -4], "900 K": [617, 419, 223, 46]}, "seebeck_coefficient_by_axis_microvolt_per_K": {"a": {"300 K": [499, 304, 136, 58], "600 K": [632, 434, 247, 107], "900 K": [711, 513, 319, 148]}, "b": {"300 K": [512, 318, 147, 24], "600 K": [630, 432, 242, 93], "900 K": [707, 509, 314, 144]}, "c": {"300 K": [501, 306, 132, null], "600 K": [628, 431, 243, null], "900 K": [730, 533, null, null]}}, "conductivity_over_relaxation_time_1e18_per_ohm_m_s": {"300 K": [0.023, 0.23, 1.8, 6.9], "600 K": [0.012, 0.11, 1.0, 5.8], "900 K": [0.0068, 0.067, 0.64, 4.6]}, "conductivity_over_relaxation_time_by_axis_1e18_per_ohm_m_s": {"a": {"300 K": [0.043, 0.42, 3.3, 13], "600 K": [0.021, 0.21, 1.9, 11], "900 K": [0.013, 0.12, 1.2, 8.6]}, "b": {"300 K": [0.012, 0.12, 1.0, 3.8], "600 K": [0.0064, 0.064, 0.58, 3.1], "900 K": [0.0037, 0.036, 0.35, 2.4]}, "c": {"300 K": [0.014, 0.14, 1.1, 3.5], "600 K": [0.0068, 0.067, 0.6, null], "900 K": [0.0041, 0.041, null, null]}}, "fermi_level_below_the_valence_band_top_eV": {"300 K": [-0.09, -0.03, 0.05, 0.17], "600 K": [-0.26, -0.14, -0.02, 0.13], "900 K": [-0.47, -0.29, -0.11, 0.09]}, "conductivity_mass_in_electron_masses": {"300 K": [1.2, 1.2, 1.5, 4.1], "600 K": [2.4, 2.5, 2.7, 4.9], "900 K": [4.2, 4.2, 4.4, 6.1]}, "seebeck_mass_in_electron_masses": {"300 K": [1.1, 1.1, 1.2, 1.6], "600 K": [1.4, 1.5, 1.5, 2.0], "900 K": [1.8, 1.9, 1.9, 2.1]}, "highest_power_factor_over_relaxation_time_1e10_W_per_m_K2_s": {"300 K": 3.5, "600 K": 7.3, "900 K": 11}, "doping_at_that_power_factor_per_cm3": {"300 K": 7e+19, "600 K": 3e+20, "900 K": 9e+20}, "seebeck_coefficient_at_that_power_factor_microvolt_per_K": {"300 K": 156, "600 K": 161, "900 K": 165}, "gap_of_these_bands_eV": 3.39}, "ground_state": {"method": "r²SCAN", "program": "dft", "energy_above_hull_meV_per_atom": 0, "magnetic_order": "none"}, "notes_on_the_results": {"notes": ["The bands are r²SCAN's, corrected by a fit to HSE06's own levels at 36 k-points. Near the edges the fit misses a point that is left out of it by about 2 meV, on average.", "The bands have a gap of 3.39 eV, against a gap of 2.86 eV in r²SCAN with spin–orbit coupling.", "The sums count the calculated bands' states within 1.2 eV of the band edges, with BoltzTraP2's limit on the Fermi function's argument (fd._FD_XMAX) set to 60. For the second set, our script finds the mean squared velocity at each energy in bins of 0.005 meV, on up to eight randomly shifted k-meshes.", "BoltzTraP2 interpolated the bands from 189 k-points that symmetry leaves distinct, and misses further points near the edges by about 1 meV. The crystal's lattice planes lie up to 12.7 Å apart, so each k-point near a band edge was put on a line of 12 across the zone, at right angles to those planes. As a check, the sums were repeated with lines of half as many, and with a Fourier series that is smoother from one line to the next, each time with other random shifts. That changes the given tables of Seebeck coefficients and conductivities by 5% or less, with a coefficient's size taken as at least 86 μV/K and at most 500. Any that it changes by over 5%, or doesn't give, is null, as is an axis's coefficient wherever its conductivity is. So is any mass or power factor that rests on one, or itself changes by over 10%, or whose best doping isn't settled."]}, "run_times": {"this_property": ["r²SCAN+SOC single point with band energies, 6 runs (20 atoms, 24 k-points): from 46 s (bands at 4 k-points) to 2.7 min (bands at 45 k-points) on 16 vCPUs (Intel Xeon), summing to 7.9 min.", "Gaussian-process model of a hybrid's correction to the bands, 3 runs: 1 to 2 s each on 4 vCPUs (AMD EPYC), summing to 5 s.", "HSE06+SOC single point with band energies, 5 runs (20 atoms, 8 k-points, bands at 6 k-points, light settings): 4.9 to 8.1 min each on 32 vCPUs (Intel Xeon), summing to 31 min.", "r²SCAN+SOC single point with band energies, 2 runs (20 atoms, 24 k-points, bands at 63 k-points): 4.3 to 4.9 min each on 16 vCPUs (Intel Xeon).", "BoltzTraP2, band interpolation and Boltzmann transport, 3 runs (20 atoms, 36 bands): from 35 s (144 irreducible k-points) to 38 s (189 irreducible k-points) on 4 vCPUs (AMD EPYC), summing to 1.8 min.", "Together these used 21 vCPU-hours."]}}